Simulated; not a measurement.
{"material": "amorphous Sc₀.₇Al₀.₃O₀.₉₁N₀.₃₉ on GaN", "family": "amorphous insulators on GaN and silicon carbide", "design": {"channel": "GaN", "host": "Sc", "guest": "Al", "share": 0.3, "nitrogen": 0.3}, "what": "one cell of amorphous Sc₀.₇Al₀.₃O₀.₉₁N₀.₃₉", "formula": "Al15Sc35N20O45", "method": "Quenched from the melt with the learned potential PET-MAD, which also gave the vibrations, and relaxed with its cell in r²SCAN (our DFT code). The gap with vibrations is from one snapshot, so its difference from the gap at rest is noisy. A gap is at Γ. It passes over one filled level for every 20 anions, and up to as many empty ones that are spread over fewer than ten atoms. The optical permittivity is from r²SCAN in VASP.", "check_against_measurements": {"summary": "Barriers for holes were compared with 18 photoemission values from three groups, mostly of simple oxides on GaN. A change of insulator within one group's values was 0.63 eV off, against 1.03 eV for predicting no change, but among the metal oxides alone it was hardly better than predicting no change. Barriers for electrons failed the same check (1.6 eV off, no better than no change), and oxynitrides, the interface's own dipole and the other properties are unchecked.", "properties": {"barrier for holes": {"bar": "missed, with an error in a change of 0.63 eV, where 0.5 was allowed and predicting no change gives 1.03", "least_change_taken_as_resolved": "0.65 eV"}}, "failed": {"barrier for electrons": "an error in a change of 1.63 eV, against a bar of 0.50 and 1.60 for predicting no change"}}, "known_limit": "Against 12 measured cases on GaN and SiC, ten of this method's conduction edges were within about 0.8 eV, as often high as low. MgO's was about 3 eV too low, and that of an oxide of Al and Ti 1.5 eV too high. So a change in the barrier for electrons between insulators was no better than predicting none.", "caveats": ["By our own rule, a cell is partly crystallised if its cations' strongest Bragg peak is over half a perfect crystal's. Glassy ones have 0.15 to 0.4 of it, and some lie between.", "The hybrid's gaps of these glasses can miss those of real films by about 2 eV either way. Silica's is 9.9 eV against a measured 8.9 (Afanas'ev and Stesmans, 2000), and MgO's barriers on GaN are 2.3 eV for holes and 0.1 for electrons, against a measured 1.2 and 2.8 (Supardan and colleagues, 2019)."], "quench_ps": 13.8, "partly_crystallised": false, "gap_ev": {"r2scan": 3.206, "hse06": 4.073, "dielectric_dependent_pbe0": 4.639, "dielectric_dependent_pbe0_with_vibrations": 4.514}, "cations": {"Al": {"anions_around": 4.0, "median_bond_angstrom": 1.8}, "Sc": {"anions_around": 5.6, "median_bond_angstrom": 2.142}}, "largest_force_left_ev_angstrom": 0.027, "structure_from_learned_potential": {"lattice_angstrom": [[11.35, 0.0, 0.0], [0.0, 11.35, 0.0], [0.0, 0.0, 11.35]], "sites_fractional": [["N", 0.0416, 0.4801, 0.7474], ["Al", 0.3783, 0.8493, 0.3449], ["N", 0.0328, 0.4669, 0.027], ["N", 0.4114, 0.328, 0.5868], ["Sc", 0.7196, 0.261, 0.927], ["O", 0.7559, 0.8748, 0.4374], ["Sc", 0.0651, 0.1633, 0.3173], ["Sc", 0.7817, 0.3151, 0.6512], ["Sc", 0.2775, 0.6119, 0.1832], ["Sc", 0.7831, 0.4402, 0.3945], ["O", 0.9445, 0.944, 0.7926], ["Sc", 0.4228, 0.4009, 0.2314], ["O", 0.2321, 0.5799, 0.8737], ["Sc", 0.5499, 0.6511, 0.3711], ["O", 0.2941, 0.7552, 0.0762], ["Sc", 0.3343, 0.0861, 0.6146], ["Al", 0.4751, 0.2936, 0.7336], ["Sc", 0.2264, 0.4416, 0.7376], ["N", 0.4498, 0.6358, 0.5139], ["Sc", 0.2562, 0.7227, 0.7612], ["N", 0.4283, 0.986, 0.2816], ["N", 0.1887, 0.1236, 0.7299], ["Sc", 0.4541, 0.8118, 0.6063], ["O", 0.5157, 0.0899, 0.5489], ["O", 0.3129, 0.4892, 0.3439], ["Sc", 0.6732, 0.9961, 0.9955], ["O", 0.1174, 0.6042, 0.2403], ["N", 0.791, 0.3465, 0.226], ["Sc", 0.4849, 0.5528, 0.6687], ["N", 0.0558, 0.967, 0.5744], ["O", 0.6933, 0.3223, 0.4947], ["Sc", 0.9611, 0.3202, 0.1252], ["N", 0.6472, 0.5885, 0.753], ["O", 0.0118, 0.755, 0.4705], ["O", 0.7717, 0.5972, 0.1086], ["O", 0.2276, 0.8704, 0.8848], ["O", 0.7301, 0.0782, 0.8457], ["Al", 0.7516, 0.7566, 0.1366], ["Sc", 0.2831, 0.3335, 0.461], ["N", 0.8046, 0.8798, 0.0401], ["Sc", 0.2751, 0.6227, 0.4681], ["Sc", 0.1407, 0.9573, 0.7436], ["Sc", 0.051, 0.5953, 0.8866], ["N", 0.5504, 0.6518, 0.9941], ["Al", 0.6942, 0.4567, 0.1556], ["Al", 0.7201, 0.8689, 0.5916], ["Sc", 0.9498, 0.9351, 0.1629], ["O", 0.6251, 0.8065, 0.2118], ["O", 0.4051, 0.7121, 0.2675], ["O", 0.2413, 0.8172, 0.4139], ["N", 0.598, 0.8811, 0.6915], ["Al", 0.3409, 0.1152, 0.3193], ["O", 0.2586, 0.585, 0.6386], ["O", 0.4275, 0.4278, 0.8047], ["Sc", 0.4789, 0.7867, 0.0925], ["Al", 0.2758, 0.1862, 0.8474], ["O", 0.2379, 0.1466, 0.4567], ["O", 0.2137, 0.1089, 0.2317], ["O", 0.2136, 0.326, 0.8792], ["O", 0.7241, 0.0882, 0.3272], ["Al", 0.8577, 0.0656, 0.7496], ["Al", 0.0346, 0.4527, 0.5896], ["O", 0.7153, 0.6048, 0.4213], ["Al", 0.0626, 0.4917, 0.333], ["Sc", 0.7022, 0.5496, 0.9251], ["N", 0.4273, 0.1422, 0.7831], ["N", 0.4143, 0.2587, 0.3361], ["N", 0.3152, 0.9114, 0.6731], ["O", 0.5764, 0.4913, 0.2537], ["Sc", 0.0669, 0.1677, 0.6006], ["O", 0.6303, 0.2615, 0.7375], ["Sc", 0.9765, 0.814, 0.6341], ["O", 0.142, 0.3349, 0.5889], ["Sc", 0.8126, 0.5819, 0.7021], ["Al", 0.7689, 0.1847, 0.2097], ["N", 0.4306, 0.698, 0.7675], ["Sc", 0.3812, 0.9677, 0.8671], ["Sc", 0.5944, 0.066, 0.7081], ["O", 0.0126, 0.9655, 0.333], ["O", 0.878, 0.4542, 0.5632], ["Sc", 0.971, 0.336, 0.8445], ["O", 0.7816, 0.0184, 0.6157], ["Al", 0.1682, 0.8288, 0.0216], ["Al", 0.1842, 0.3878, 0.0249], ["O", 0.8819, 0.26, 0.9786], ["Al", 0.0992, 0.8838, 0.4393], ["N", 0.3199, 0.461, 0.0852], ["Sc", 0.8556, 0.7114, 0.3998], ["O", 0.9568, 0.1776, 0.4548], ["O", 0.8576, 0.649, 0.8661], ["N", 0.0336, 0.7405, 0.0227], ["O", 0.5139, 0.8356, 0.4344], ["Sc", 0.912, 0.812, 0.9104], ["O", 0.6504, 0.4031, 0.014], ["O", 0.9169, 0.5458, 0.3211], ["Sc", 0.6022, 0.9494, 0.3292], ["O", 0.9244, 0.132, 0.1956], ["O", 0.1223, 0.2459, 0.0713], ["O", 0.8792, 0.7704, 0.2321], ["N", 0.92, 0.21, 0.7144], ["Sc", 0.9691, 0.617, 0.1408], ["O", 0.8148, 0.7466, 0.6211], ["N", 0.5216, 0.9046, 0.9578], ["Al", 0.1835, 0.1031, 0.0825], ["O", 0.0702, 0.7456, 0.7606], ["O", 0.0692, 0.3422, 0.2921], ["Sc", 0.578, 0.7563, 0.8356], ["O", 0.8045, 0.4082, 0.8107], ["O", 0.1039, 0.9662, 0.0756], ["O", 0.289, 0.0937, 0.9721], ["Sc", 0.8607, 0.0341, 0.4414], ["O", 0.6848, 0.1502, 0.0803], ["Sc", 0.5352, 0.2478, 0.4736], ["Sc", 0.4048, 0.5515, 0.9356], ["O", 0.1109, 0.5227, 0.4733]]}, "structure_after_r2scan": {"lattice_angstrom": [[11.358, 0.178, 0.243], [0.178, 11.147, -0.35], [0.243, -0.35, 11.459]], "sites_fractional": [["N", 0.0428, 0.4736, 0.7494], ["Al", 0.373, 0.8447, 0.3483], ["N", 0.0288, 0.4693, 0.0264], ["N", 0.421, 0.326, 0.5878], ["Sc", 0.7244, 0.2594, 0.9309], ["O", 0.7441, 0.877, 0.4395], ["Sc", 0.0528, 0.1658, 0.3102], ["Sc", 0.784, 0.3201, 0.6553], ["Sc", 0.2767, 0.6157, 0.1851], ["Sc", 0.7928, 0.4378, 0.3993], ["O", 0.9456, 0.9478, 0.7944], ["Sc", 0.421, 0.3935, 0.2257], ["O", 0.2268, 0.5826, 0.8707], ["Sc", 0.5497, 0.6491, 0.3656], ["O", 0.2973, 0.7478, 0.0698], ["Sc", 0.3433, 0.0827, 0.6097], ["Al", 0.4791, 0.2937, 0.7328], ["Sc", 0.2309, 0.4309, 0.7351], ["N", 0.45, 0.6279, 0.5115], ["Sc", 0.2518, 0.715, 0.758], ["N", 0.4243, 0.9731, 0.2761], ["N", 0.1911, 0.1322, 0.7259], ["Sc", 0.457, 0.8044, 0.6082], ["O", 0.5333, 0.0808, 0.537], ["O", 0.3043, 0.4803, 0.3446], ["Sc", 0.6698, 0.9983, 0.9962], ["O", 0.115, 0.606, 0.2418], ["N", 0.7854, 0.3501, 0.2283], ["Sc", 0.4842, 0.5444, 0.6626], ["N", 0.0629, 0.9692, 0.5782], ["O", 0.7, 0.3243, 0.4991], ["Sc", 0.9563, 0.3228, 0.1248], ["N", 0.6496, 0.5803, 0.7463], ["O", 0.0009, 0.7646, 0.4645], ["O", 0.7697, 0.5979, 0.1103], ["O", 0.2272, 0.8685, 0.882], ["O", 0.7276, 0.0779, 0.8472], ["Al", 0.7515, 0.7618, 0.1396], ["Sc", 0.2973, 0.3289, 0.4636], ["N", 0.8024, 0.8843, 0.0462], ["Sc", 0.2747, 0.619, 0.4698], ["Sc", 0.1457, 0.9634, 0.743], ["Sc", 0.0478, 0.594, 0.8881], ["N", 0.5484, 0.6524, 0.9891], ["Al", 0.6918, 0.4615, 0.1589], ["Al", 0.7186, 0.8683, 0.5936], ["Sc", 0.954, 0.9267, 0.1599], ["O", 0.6214, 0.807, 0.2175], ["O", 0.4057, 0.7059, 0.2655], ["O", 0.2347, 0.81, 0.4104], ["N", 0.5938, 0.8825, 0.6967], ["Al", 0.3433, 0.1125, 0.3166], ["O", 0.2656, 0.569, 0.6361], ["O", 0.4262, 0.4314, 0.8046], ["Sc", 0.4779, 0.7954, 0.0986], ["Al", 0.2795, 0.1846, 0.8458], ["O", 0.2572, 0.1388, 0.4596], ["O", 0.2187, 0.1258, 0.2322], ["O", 0.2166, 0.3289, 0.8802], ["O", 0.7151, 0.0964, 0.3322], ["Al", 0.8581, 0.0673, 0.7502], ["Al", 0.0394, 0.4537, 0.5904], ["O", 0.7117, 0.6019, 0.4182], ["Al", 0.0628, 0.4986, 0.337], ["Sc", 0.7013, 0.5466, 0.9274], ["N", 0.4308, 0.1414, 0.7759], ["N", 0.4281, 0.2527, 0.3329], ["N", 0.3149, 0.9096, 0.6687], ["O", 0.5624, 0.494, 0.2478], ["Sc", 0.0704, 0.1637, 0.5957], ["O", 0.6337, 0.2611, 0.7373], ["Sc", 0.9761, 0.8203, 0.6356], ["O", 0.1471, 0.3334, 0.5782], ["Sc", 0.8173, 0.5876, 0.7034], ["Al", 0.7635, 0.1853, 0.2119], ["N", 0.4283, 0.7, 0.7693], ["Sc", 0.3881, 0.9565, 0.8593], ["Sc", 0.5989, 0.07, 0.7059], ["O", 0.0097, 0.9668, 0.3326], ["O", 0.8834, 0.4547, 0.5676], ["Sc", 0.9725, 0.3329, 0.8451], ["O", 0.7862, 0.0147, 0.6186], ["Al", 0.1732, 0.8282, 0.0196], ["Al", 0.1826, 0.3898, 0.0264], ["O", 0.8868, 0.2546, 0.9782], ["Al", 0.0936, 0.885, 0.4357], ["N", 0.3187, 0.461, 0.0836], ["Sc", 0.849, 0.7139, 0.3997], ["O", 0.9532, 0.1772, 0.4581], ["O", 0.8516, 0.6565, 0.8687], ["N", 0.0314, 0.7516, 0.0291], ["O", 0.5011, 0.8349, 0.4372], ["Sc", 0.9146, 0.8182, 0.9111], ["O", 0.6506, 0.4044, 0.0188], ["O", 0.9163, 0.5504, 0.3196], ["Sc", 0.5918, 0.9534, 0.3438], ["O", 0.9191, 0.1304, 0.1964], ["O", 0.1225, 0.2486, 0.0716], ["O", 0.8744, 0.7746, 0.2343], ["N", 0.9199, 0.2088, 0.7129], ["Sc", 0.9699, 0.6202, 0.1459], ["O", 0.8165, 0.7471, 0.618], ["N", 0.5197, 0.9063, 0.9622], ["Al", 0.1912, 0.107, 0.0838], ["O", 0.0653, 0.743, 0.7562], ["O", 0.0521, 0.3455, 0.2937], ["Sc", 0.5788, 0.7503, 0.8342], ["O", 0.8062, 0.4074, 0.8211], ["O", 0.1144, 0.9704, 0.084], ["O", 0.2923, 0.0931, 0.965], ["Sc", 0.8509, 0.038, 0.439], ["O", 0.6825, 0.1552, 0.0842], ["Sc", 0.5511, 0.2404, 0.4651], ["Sc", 0.3975, 0.5618, 0.9368], ["O", 0.1032, 0.5344, 0.4785]]}, "run_times": ["r²SCAN and HSE06 on the channel's crystal in our DFT code (4 atoms): 11 s on 16 vCPUs (Intel Xeon).", "melt, quench and vibrations of the glass with PET-MAD, 6 runs (115 atoms): 3,488 to 3,741 s each on 4 vCPUs (AMD EPYC).", "r²SCAN relaxation of the glass in our DFT code, 6 runs (115 atoms): 104 to 946 s each on 16 vCPUs (AMD EPYC, Intel Xeon).", "levels of the glass in our DFT code, once with HSE06 and twice with dielectric-dependent PBE0, 6 runs (115 atoms): 232 to 732 s each on 16 vCPUs (AMD EPYC, Intel Xeon).", "melt and quench of the insulator on the channel with PET-MAD, 10 runs (298 atoms): 1,463 to 2,697 s each on 16 vCPUs (AMD EPYC).", "r²SCAN relaxation of the stack in our DFT code, 10 runs (388 atoms): 318 to 894 s each on 16 vCPUs (AMD EPYC, Intel Xeon)."]}